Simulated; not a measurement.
{"formula": "Li6CuB4O10", "space_group": "P1", "property": "band gap", "method": {"name": "HSE06, without phonons or spin–orbit coupling", "program": "dft", "known_error": "In our tests on nine magnetic oxides of copper, HSE06's gap was always wider than the measured one, by 1.4 eV on average."}, "notes": ["The least direct gap is taken within one spin.", "HSE06's band edges were sought on its k-mesh, at points where the ground state's bands lie at or near their edges, and where its own levels pointed to a narrower gap. So a place that symmetry doesn't fix is usually taken from those bands, and is only rough.", "Excitations within a partly filled d shell can absorb light far below this gap.", "Coordinates of k are in the reciprocal axes of the conventional cell.", "The remaining notes are on the crystal's structure and ground state.", "A real form can lie above another if it is made at high pressure or temperature. DFT can also misrank two forms, as r²SCAN puts rutile above anatase, and hcp Co above bcc.", "r²SCAN can choose the wrong magnetic order, or give one to a crystal that really has none."], "caution": "The crystal's structure or ground state is in some doubt; see the notes after the results.", "values": {"band_gap_eV": 4.24, "gap_type": "between opposite spins", "valence_top_at": "near k = (0.4, −0.27, 0)", "conduction_bottom_at": "near k = (0.1, −0.32, 0.17)", "least_direct_gap_eV": 4.66, "least_direct_gap_at": "zone-boundary point k = (0.5, 0.5, 0.5)", "sizes_of_the_largest_moments_within_atomic_spheres_μB": {"Cu": 0.75}}, "structure": {"cell": {"a": 4.689, "b": 6.274, "c": 7.202, "alpha": 80.88, "beta": 71.39, "gamma": 76.6}, "sites": [["Li", "1a", 0, 0, 0], ["Li", "1a", 0.0281, 0.5998, 0.1906], ["Li", "1a", 0.0776, 0.4661, 0.904], ["Li", "1a", 0.5846, 0.2615, 0.8425], ["Li", "1a", 0.6532, 0.7758, 0.7819], ["Li", "1a", 0.8766, 0.4643, 0.5646], ["Cu", "1a", 0.8843, 0.9554, 0.4025], ["B", "1a", 0.2666, 0.1688, 0.6193], ["B", "1a", 0.353, 0.6477, 0.5507], ["B", "1a", 0.4153, 0.239, 0.2398], ["B", "1a", 0.5209, 0.7458, 0.178], ["O", "1a", 0.0229, 0.2285, 0.7775], ["O", "1a", 0.0476, 0.7188, 0.5718], ["O", "1a", 0.2108, 0.2489, 0.436], ["O", "1a", 0.2314, 0.8384, 0.1726], ["O", "1a", 0.3036, 0.3464, 0.0934], ["O", "1a", 0.4602, 0.5532, 0.7036], ["O", "1a", 0.5425, 0.0529, 0.6357], ["O", "1a", 0.5765, 0.6592, 0.3631], ["O", "1a", 0.7059, 0.128, 0.2134], ["O", "1a", 0.7723, 0.7213, 0.019]], "relaxed_in": "r²SCAN", "starting_structure": "a measured one from the Crystallography Open Database"}, "ground_state": {"method": "r²SCAN", "program": "dft", "energy_above_hull_meV_per_atom": 43, "band_gap_eV": 1.9, "magnetic_order": "ferromagnetic", "kind_of_order_is_decided_in_this_method": false}, "notes_on_the_results": {"notes": ["The valence top is in the majority spin, and the conduction bottom in the other.", "The remaining notes are on the crystal's structure and ground state.", "The crystal's relaxation moved far from the starting structure.", "Another structure of this formula, one from the Materials Project in space group P-1, lies 32 meV per atom below the crystal.", "The magnetic order is undecided, since the lowest states are too close to rank with confidence."]}, "run_times": {"this_property": ["HSE06 single point with band energies (21 atoms, 45 k-points, bands at 10 k-points, spin-polarised): 52 s on 16 vCPUs (AMD EPYC)."]}}